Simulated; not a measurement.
{"formula": "RbGaAl2I8", "space_group": "P-3", "property": "Bader charges", "method": {"name": "r²SCAN+rVV10, with Bader's analysis of the density", "program": "our DFT code", "known_error": "In our tests on over 100 crystals, our DFT code's and VASP's mean charges of an element differed by 0.01 e in the median, and by about 0.3 e at most, in perchlorates, where our DFT code's match a calculation with all the electrons."}, "notes": ["A Bader charge is not an oxidation state: in a salt it's usually smaller, and in an alloy it also counts how the atoms share the space.", "Our own script averages the atoms' charges, and gives any maximum of the density on a bond between two like atoms of a non-metal or metalloid to those atoms.", "The values leave out spin–orbit coupling.", "The remaining notes are on the crystal's structure and ground state.", "The gap of a halide in r²SCAN+rVV10 is typically 25 to 35% too narrow, by our tests."], "values": {"mean_charges_e": {"Rb": 0.89, "Ga": 0.58, "Al": 2.19, "I": -0.73}, "mean_basin_volumes_Å3": {"Rb": 35.2, "Ga": 24.1, "Al": 6.8, "I": 53.1}}, "structure": {"cell": {"a": 7.337, "c": 10.721}, "sites": [["Rb", "1a", 0, 0, 0], ["Ga", "1b", 0, 0, 0.5], ["Al", "2d", "1/3", "2/3", 0.2399], ["I", "2d", "1/3", "2/3", 0.0032], ["I", "6g", -0.0037, 0.3437, 0.3145]], "relaxed_in": "r²SCAN+rVV10", "starting_structure": "a calculated one from the Alexandria database"}, "ground_state": {"method": "r²SCAN+rVV10", "program": "our DFT code", "energy_above_hull_meV_per_atom": 16, "magnetic_order": "none"}, "run_times": {"this_property": ["Our DFT code, r²SCAN+rVV10 single point with Bader charges (12 atoms, 81 k-points): 45 s on 4 vCPUs (Intel Xeon)."]}}